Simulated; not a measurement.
{"formula": "GeSe2", "space_group": "I-42d", "property": "point defect", "of": {"defect": "O on Se's site"}, "method": {"name": "r²SCAN+rVV10 supercell at one k-point, searched from several starting structures in PBEsol, corrected for its size, and set against HSE06's band edges, with the energies of the states that are stable or nearly so from a larger supercell of 96 atoms", "program": "VASP 6.6.1, with our DFT code for the band edges and the permittivity, and pydefect 0.10.1 for the correction", "known_error": "This sort of defect wasn't checked systematically, but donors' levels deeper than 0.1 eV were 0.4 eV from measured ones on average, and anion vacancies' 0.6 eV; formation energies were 0.5 eV off for Schottky and Frenkel pairs, nearly all in halides, and a like calculation of neutral oxygen vacancies was 0.8 eV off; those tests had no larger supercell."}, "notes": ["Charges from +2 to −2 were calculated, in a supercell of 48 atoms whose images lie 11.6 Å apart. There, at one mean-value k-point, away from Γ, VASP relaxed 18 defect structures with PBEsol, and then, with r²SCAN+rVV10, the best at each charge that the defect held. A relaxation stops, often at its first step in the second functional, once it is predicted to gain under 4 meV more in the first or 8 meV in the second, and that gain is counted. One that runs out of steps may have up to 50 meV left. The size correction (after Kumagai and Oba) uses a static permittivity of 9.4 to 10.5 by axis.", "O₂ is taken as no richer than at 1000 K and 1 bar, and all else is at 0 K.", "The remaining notes are on the crystal's structure and ground state.", "The gap in r²SCAN+rVV10 is typically 20 to 30% too narrow, by our tests."], "caution": "Some of these results are doubtful; see the notes after them.", "values": {"host_band_gap_eV": 2.37, "stable_charges": [0, -2], "transition_levels": [{"charges": "0/-2", "above_valence_band_eV": 2.11, "below_conduction_band_eV": 0.26}], "formation_energy_with_fermi_level_at_valence_band_top_eV": {"0": 0.71, "-2": 4.94}, "formation_energy_with_fermi_level_in_mid_gap_eV": 0.71, "growth_for_these_energies": {"favours_the_defect": "most", "chemical_potentials_from_elements_at_0_K_eV": {"O": -2.82, "Se": -0.42}, "in_equilibrium_with": ["solid GeO₂ from the Materials Project"]}}, "structure": {"cell": {"a": 5.796, "c": 9.631}, "sites": [["Ge", "4a", 0, 0, 0], ["Se", "8d", 0.2475, 0.25, 0.125]], "relaxed_in": "r²SCAN+rVV10", "starting_structure": "a calculated one from the Materials Project"}, "ground_state": {"method": "r²SCAN+rVV10", "program": "our DFT code", "energy_above_hull_meV_per_atom": 0, "magnetic_order": "none"}, "notes_on_the_results": {"notes": ["Aligned by the mean electrostatic potential, HSE06's valence-band top lies 0.26 eV below r²SCAN+rVV10's, and its conduction-band bottom 0.30 eV above r²SCAN+rVV10's, whose gap is 1.80 eV with the supercell's settings. Unless it is said below, a deep level stays put while those edges move, so its depth changes by that edge's shift.", "With r²SCAN+rVV10, VASP also relaxed the states that are stable or nearly so in a larger supercell, of 96 atoms whose images lie 15.1 Å apart, and corrected them likewise. That changed their energies by −0.03 eV at 0, −0.07 eV at −1 and −0.01 eV at −2. The results include those changes, while the structures, the relaxation that follows a capture and any other state's energy are the first cell's. Counting from the valence-band top, the first cell alone gave (0/−2) at 2.10 eV.", "The level (0/−2) takes more than one electron at once (negative U), and there the charge −1 lies 0.46 eV higher.", "At a charge of 0, it has 2 Ge at 1.81 Å, where Se had 2 Ge at 2.37 Å, and lies 0.7 Å off the site. At a charge of −2, it has 2 Ge at 1.82 Å, where Se had 2 Ge at 2.37 Å, and lies 0.8 Å off the site.", "At a charge of −2 the defect can capture a hole from the valence-band top, which frees 1.65 eV. Its luminescence isn't settled, since its level (−1/−2) turns on whether one of its orbitals moves with a band edge, which is in doubt, so these numbers are only for information. The atoms then move, by 8.0 amu^½ Å in mass-weighted distance, and give 0.70 eV to phonons, so the emission peaks at 0.96 eV. Of that relaxation, 0.07 eV is the correction for the cell's size, mostly for the ions' polarisation beyond it. The motion and its forces are only those within the cell. By the forces that set off that motion, the phonons' mean energy is 15 meV, and so the Huang–Rhys factor is 46. That makes the band 0.24 eV wide at half its height in the cold, and 0.45 eV at 300 K. The two states' parabolas cross 0.33 eV up, which is the classical barrier to capture without light. Any error in HSE06's gap passes into these energies. This capture is at the level (−1/−2), 1.65 eV above the valence-band top and 0.72 eV below the conduction-band bottom. That isn't among the levels above, since the state at a charge of −1 misses being stable by 0.46 eV where it comes nearest. In that state, with one unpaired electron and 55% of the atoms' spin on two Ge and two Se, it has 2 Ge at 1.81 Å, where Se had 2 Ge at 2.37 Å, and lies 0.8 Å off the site.", "At a charge of +2 at least one starting structure didn't settle, or rearranged the whole cell, and is left out. That near the conduction-band bottom, and at so high a charge, (0/−2) may not lie in the gap at all, given the error of the correction for the cell's size.", "These numbers aren't settled, and are only for information. With the Fermi level at the valence-band top, the formation energy came out at 3.28 eV at a charge of −1.", "The level (0/−2) lies inside r²SCAN's own conduction band, and would leave the gap if it moved with that edge to HSE06's. An electron that might trap itself beside it wasn't sought. Only the nearest neighbours are listed, so longer bonds may be left out."]}, "run_times": {"this_property": ["Our DFT code, r²SCAN single point, 2 runs (6 atoms): 5 s (75 k-points) and 11 s (245 k-points) on 4 vCPUs (Intel Xeon 6975P-C).", "Our DFT code, r²SCAN single point with band energies, 3 runs (6 atoms): from 4 s (5×5×5 k-mesh, bands at 4 k-points) to 8 s (75 k-points, bands at 29 k-points) on 4 vCPUs, summing to 18 s.", "Our DFT code, HSE06 single point with band energies (6 atoms, 75 k-points, bands at 8 k-points): 40 s on 16 vCPUs (AMD EPYC).", "Our DFT code, r²SCAN DFPT Γ-point phonons, permittivity and Born charges with their ground state (6 atoms, 5×5×5 k-mesh, 5×5×5 k-mesh for the density and further k-points of its own for the field's response): 64 s on 4 vCPUs (Intel Xeon 6975P-C).", "pydefect, finite-size charge corrections, 27 runs: 2 to 3 s each on 4 vCPUs (AMD EPYC), summing to 60 s.", "Its runs, timed or not, include those on the perfect crystal, and any on an element, but not those behind its hull of competing phases."]}}